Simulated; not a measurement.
{"material": "amorphous Si₀.₉La₀.₁O₁.₁₉N₀.₅₁ on GaN", "family": "amorphous insulators on GaN and silicon carbide", "design": {"channel": "GaN", "host": "Si", "guest": "La", "share": 0.1, "nitrogen": 0.3}, "what": "one periodic stack of amorphous Si₀.₉La₀.₁O₁.₁₉N₀.₅₁ and GaN(0001), with two interfaces", "formula": "Ga120La5H18N147O62Si43", "method": "Quenched from the melt with the learned potential PET-MAD, and partly relaxed in r²SCAN with the channel's inner planes held. The barriers use this stack's line-up, HSE06 edges for the channel, and dielectric-dependent PBE0 edges for the vibrating glass. The channel is two mirrored halves, whose backs are capped with hydrogen and face each other across a gap.", "check_against_measurements": {"summary": "Barriers for holes were compared with 18 photoemission values from three groups, mostly of simple oxides on GaN. A change of insulator within one group's values was 0.63 eV off, against 1.03 eV for predicting no change, but among the metal oxides alone it was hardly better than predicting no change. Barriers for electrons failed the same check (1.6 eV off, no better than no change), and oxynitrides, the interface's own dipole and the other properties are unchecked.", "properties": {"barrier for holes": {"bar": "missed, with an error in a change of 0.63 eV, where 0.5 was allowed and predicting no change gives 1.03", "least_change_taken_as_resolved": "0.65 eV"}}, "failed": {"barrier for electrons": "an error in a change of 1.63 eV, against a bar of 0.50 and 1.60 for predicting no change"}}, "known_limit": "Against 12 measured cases on GaN and SiC, ten of this method's conduction edges were within about 0.8 eV, as often high as low. MgO's was about 3 eV too low, and that of an oxide of Al and Ti 1.5 eV too high. So a change in the barrier for electrons between insulators was no better than predicting none.", "caveats": ["By our own rule, a cell is partly crystallised if its cations' strongest Bragg peak is over half a perfect crystal's. Glassy ones have 0.15 to 0.4 of it, and some lie between.", "The hybrid's gaps of these glasses can miss those of real films by about 2 eV either way. Silica's is 9.9 eV against a measured 8.9 (Afanas'ev and Stesmans, 2000), and MgO's barriers on GaN are 2.3 eV for holes and 0.1 for electrons, against a measured 1.2 and 2.8 (Supardan and colleagues, 2019)."], "against_photoemission": "This very pair wasn't compared. In the check's SiO₂ on GaN, the barrier for holes is within 0.1 eV of the median of 2 series of measurements (whose values span 1.2 eV). Nitrogen moves the valence edge, and this design may miss by another amount.", "quench_ps": 13.8, "partly_crystallised": false, "strongest_bragg_peak_of_the_cations": 0.236, "barriers_ev": {"electrons": 3.256, "holes": 0.123}, "r2scan_gap_at_one_k_point_ev": 0.124, "largest_force_left_ev_angstrom": 0.37, "structure_from_learned_potential": {"lattice_angstrom": [[9.567, 5.524, 0.0], [-9.567, 5.524, 0.0], [0.0, 0.0, 47.733]], "sites_fractional": [["Ga", 0.9969, 0.4992, 0.5855], ["Ga", 0.1637, 0.8314, 0.5789], ["Ga", 0.0054, 0.0, 0.5899], ["Ga", 0.1713, 0.3331, 0.5884], ["Ga", 0.3364, 0.6693, 0.5813], ["Ga", 0.3501, 0.1545, 0.5897], ["Ga", 0.4988, 0.4954, 0.5873], ["Ga", 0.6731, 0.8309, 0.5876], ["Ga", 0.497, 0.0078, 0.5863], ["Ga", 0.6622, 0.3261, 0.5912], ["Ga", 0.8326, 0.6578, 0.5874], ["Ga", 0.8388, 0.1715, 0.5879], ["N", 0.1681, 0.6659, 0.5729], ["N", 0.3271, 0.9902, 0.5694], ["N", 0.1771, 0.1644, 0.5779], ["N", 0.3338, 0.5012, 0.5734], ["N", 0.5058, 0.8385, 0.5762], ["N", 0.5015, 0.3305, 0.5748], ["N", 0.666, 0.6612, 0.574], ["N", 0.8401, 0.0042, 0.576], ["N", 0.6745, 0.1687, 0.5747], ["N", 0.8285, 0.493, 0.5735], ["N", 0.9971, 0.8331, 0.5735], ["N", 0.0047, 0.3327, 0.5741], ["Ga", 0.1658, 0.6654, 0.5312], ["Ga", 0.3338, 0.001, 0.5304], ["Ga", 0.1688, 0.1656, 0.5348], ["Ga", 0.3334, 0.4983, 0.5324], ["Ga", 0.5027, 0.8361, 0.5331], ["Ga", 0.5011, 0.3327, 0.534], ["Ga", 0.6664, 0.6651, 0.5333], ["Ga", 0.8349, 0.0016, 0.5339], ["Ga", 0.6691, 0.1691, 0.5337], ["Ga", 0.8311, 0.4984, 0.5333], ["Ga", 0.9975, 0.8336, 0.5323], ["Ga", 0.0003, 0.3325, 0.5332], ["N", 0.0, 0.5, 0.52], ["N", 0.1667, 0.8333, 0.52], ["N", 0.0, 0.0, 0.52], ["N", 0.1667, 0.3333, 0.52], ["N", 0.3333, 0.6667, 0.52], ["N", 0.3333, 0.1667, 0.52], ["N", 0.5, 0.5, 0.52], ["N", 0.6667, 0.8333, 0.52], ["N", 0.5, 0.0, 0.52], ["N", 0.6667, 0.3333, 0.52], ["N", 0.8333, 0.6667, 0.52], ["N", 0.8333, 0.1667, 0.52], ["Ga", 0.0, 0.5, 0.479], ["Ga", 0.1667, 0.8333, 0.479], ["Ga", 0.0, 0.0, 0.479], ["Ga", 0.1667, 0.3333, 0.479], ["Ga", 0.3333, 0.6667, 0.479], ["Ga", 0.3333, 0.1667, 0.479], ["Ga", 0.5, 0.5, 0.479], ["Ga", 0.6667, 0.8333, 0.479], ["Ga", 0.5, 0.0, 0.479], ["Ga", 0.6667, 0.3333, 0.479], ["Ga", 0.8333, 0.6667, 0.479], ["Ga", 0.8333, 0.1667, 0.479], ["N", 0.1667, 0.6667, 0.4656], ["N", 0.3333, 1.0, 0.4656], ["N", 0.1667, 0.1667, 0.4656], ["N", 0.3333, 0.5, 0.4656], ["N", 0.5, 0.8333, 0.4656], ["N", 0.5, 0.3333, 0.4656], ["N", 0.6667, 0.6667, 0.4656], ["N", 0.8333, 1.0, 0.4656], ["N", 0.6667, 0.1667, 0.4656], ["N", 0.8333, 0.5, 0.4656], ["N", 0.0, 0.8333, 0.4656], ["N", 1.0, 0.3333, 0.4656], ["Ga", 0.1667, 0.6667, 0.4246], ["Ga", 0.3333, 1.0, 0.4246], ["Ga", 0.1667, 0.1667, 0.4246], ["Ga", 0.3333, 0.5, 0.4246], ["Ga", 0.5, 0.8333, 0.4246], ["Ga", 0.5, 0.3333, 0.4246], ["Ga", 0.6667, 0.6667, 0.4246], ["Ga", 0.8333, 1.0, 0.4246], ["Ga", 0.6667, 0.1667, 0.4246], ["Ga", 0.8333, 0.5, 0.4246], ["Ga", 0.0, 0.8333, 0.4246], ["Ga", 1.0, 0.3333, 0.4246], ["N", 0.0, 0.5, 0.4112], ["N", 0.1667, 0.8333, 0.4112], ["N", 0.0, 0.0, 0.4112], ["N", 0.1667, 0.3333, 0.4112], ["N", 0.3333, 0.6667, 0.4112], ["N", 0.3333, 0.1667, 0.4112], ["N", 0.5, 0.5, 0.4112], ["N", 0.6667, 0.8333, 0.4112], ["N", 0.5, 0.0, 0.4112], ["N", 0.6667, 0.3333, 0.4112], ["N", 0.8333, 0.6667, 0.4112], ["N", 0.8333, 0.1667, 0.4112], ["Ga", 0.0, 0.5, 0.3702], ["Ga", 0.1667, 0.8333, 0.3702], ["Ga", 0.0, 0.0, 0.3702], ["Ga", 0.1667, 0.3333, 0.3702], ["Ga", 0.3333, 0.6667, 0.3702], ["Ga", 0.3333, 0.1667, 0.3702], ["Ga", 0.5, 0.5, 0.3702], ["Ga", 0.6667, 0.8333, 0.3702], ["Ga", 0.5, 0.0, 0.3702], ["Ga", 0.6667, 0.3333, 0.3702], ["Ga", 0.8333, 0.6667, 0.3702], ["Ga", 0.8333, 0.1667, 0.3702], ["N", 0.1667, 0.6667, 0.3568], ["N", 0.3333, 1.0, 0.3568], ["N", 0.1667, 0.1667, 0.3568], ["N", 0.3333, 0.5, 0.3568], ["N", 0.5, 0.8333, 0.3568], ["N", 0.5, 0.3333, 0.3568], ["N", 0.6667, 0.6667, 0.3568], ["N", 0.8333, 1.0, 0.3568], ["N", 0.6667, 0.1667, 0.3568], ["N", 0.8333, 0.5, 0.3568], ["N", 0.0, 0.8333, 0.3568], ["N", 1.0, 0.3333, 0.3568], ["H", 0.3333, 1.0, 0.3354], ["H", 0.1667, 0.1667, 0.3354], ["H", 0.3333, 0.5, 0.3354], ["H", 0.5, 0.8333, 0.3354], ["H", 0.6667, 0.6667, 0.3354], ["H", 0.6667, 0.1667, 0.3354], ["H", 0.8333, 0.5, 0.3354], ["H", 0.0, 0.8333, 0.3354], ["H", 1.0, 0.3333, 0.3354], ["Ga", 0.006, 0.5092, 0.9964], ["Ga", 0.1646, 0.8332, 0.9999], ["Ga", 0.011, 0.005, 0.002], ["Ga", 0.1689, 0.3342, 0.9984], ["Ga", 0.3329, 0.6741, 0.9994], ["Ga", 0.3349, 0.1686, 0.0021], ["Ga", 0.4956, 0.5033, 0.998], ["Ga", 0.6538, 0.8238, 0.9964], ["Ga", 0.5032, 0.0004, 0.0019], ["Ga", 0.6663, 0.3397, 0.006], ["Ga", 0.8304, 0.6679, 0.0018], ["Ga", 0.8328, 0.1807, 0.0], ["N", 0.165, 0.669, 0.0133], ["N", 0.3343, 0.9998, 0.0132], ["N", 0.1696, 0.1715, 0.0154], ["N", 0.33, 0.5046, 0.0128], ["N", 0.5018, 0.8334, 0.0149], ["N", 0.5016, 0.3408, 0.0143], ["N", 0.6616, 0.6676, 0.0134], ["N", 0.8318, 0.003, 0.0076], ["N", 0.6668, 0.1732, 0.0146], ["N", 0.838, 0.502, 0.0131], ["N", 0.9975, 0.8335, 0.0145], ["N", 0.0046, 0.3413, 0.0119], ["Ga", 0.1667, 0.6666, 0.054], ["Ga", 0.333, 0.9993, 0.0544], ["Ga", 0.1672, 0.1683, 0.0553], ["Ga", 0.3328, 0.5008, 0.0536], ["Ga", 0.5001, 0.8319, 0.0547], ["Ga", 0.4993, 0.3351, 0.0553], ["Ga", 0.6647, 0.6666, 0.054], ["Ga", 0.832, 0.9992, 0.0534], ["Ga", 0.6666, 0.1665, 0.0555], ["Ga", 0.8362, 0.5015, 0.0548], ["Ga", 0.0002, 0.8331, 0.055], ["Ga", 0.0025, 0.336, 0.0534], ["N", 0.0, 0.5, 0.0678], ["N", 0.1667, 0.8333, 0.0678], ["N", 0.0, 0.0, 0.0678], ["N", 0.1667, 0.3333, 0.0678], ["N", 0.3333, 0.6667, 0.0678], ["N", 0.3333, 0.1667, 0.0678], ["N", 0.5, 0.5, 0.0678], ["N", 0.6667, 0.8333, 0.0678], ["N", 0.5, 0.0, 0.0678], ["N", 0.6667, 0.3333, 0.0678], ["N", 0.8333, 0.6667, 0.0678], ["N", 0.8333, 0.1667, 0.0678], ["Ga", 0.0, 0.5, 0.1088], ["Ga", 0.1667, 0.8333, 0.1088], ["Ga", 0.0, 0.0, 0.1088], ["Ga", 0.1667, 0.3333, 0.1088], ["Ga", 0.3333, 0.6667, 0.1088], ["Ga", 0.3333, 0.1667, 0.1088], ["Ga", 0.5, 0.5, 0.1088], ["Ga", 0.6667, 0.8333, 0.1088], ["Ga", 0.5, 0.0, 0.1088], ["Ga", 0.6667, 0.3333, 0.1088], ["Ga", 0.8333, 0.6667, 0.1088], ["Ga", 0.8333, 0.1667, 0.1088], ["N", 0.1667, 0.6667, 0.1222], ["N", 0.3333, 1.0, 0.1222], ["N", 0.1667, 0.1667, 0.1222], ["N", 0.3333, 0.5, 0.1222], ["N", 0.5, 0.8333, 0.1222], ["N", 0.5, 0.3333, 0.1222], ["N", 0.6667, 0.6667, 0.1222], ["N", 0.8333, 1.0, 0.1222], ["N", 0.6667, 0.1667, 0.1222], ["N", 0.8333, 0.5, 0.1222], ["N", 0.0, 0.8333, 0.1222], ["N", 1.0, 0.3333, 0.1222], ["Ga", 0.1667, 0.6667, 0.1632], ["Ga", 0.3333, 1.0, 0.1632], ["Ga", 0.1667, 0.1667, 0.1632], ["Ga", 0.3333, 0.5, 0.1632], ["Ga", 0.5, 0.8333, 0.1632], ["Ga", 0.5, 0.3333, 0.1632], ["Ga", 0.6667, 0.6667, 0.1632], ["Ga", 0.8333, 1.0, 0.1632], ["Ga", 0.6667, 0.1667, 0.1632], ["Ga", 0.8333, 0.5, 0.1632], ["Ga", 0.0, 0.8333, 0.1632], ["Ga", 1.0, 0.3333, 0.1632], ["N", 0.0, 0.5, 0.1766], ["N", 0.1667, 0.8333, 0.1766], ["N", 0.0, 0.0, 0.1766], ["N", 0.1667, 0.3333, 0.1766], ["N", 0.3333, 0.6667, 0.1766], ["N", 0.3333, 0.1667, 0.1766], ["N", 0.5, 0.5, 0.1766], ["N", 0.6667, 0.8333, 0.1766], ["N", 0.5, 0.0, 0.1766], ["N", 0.6667, 0.3333, 0.1766], ["N", 0.8333, 0.6667, 0.1766], ["N", 0.8333, 0.1667, 0.1766], ["Ga", 0.0, 0.5, 0.2176], ["Ga", 0.1667, 0.8333, 0.2176], ["Ga", 0.0, 0.0, 0.2176], ["Ga", 0.1667, 0.3333, 0.2176], ["Ga", 0.3333, 0.6667, 0.2176], ["Ga", 0.3333, 0.1667, 0.2176], ["Ga", 0.5, 0.5, 0.2176], ["Ga", 0.6667, 0.8333, 0.2176], ["Ga", 0.5, 0.0, 0.2176], ["Ga", 0.6667, 0.3333, 0.2176], ["Ga", 0.8333, 0.6667, 0.2176], ["Ga", 0.8333, 0.1667, 0.2176], ["N", 0.1667, 0.6667, 0.2311], ["N", 0.3333, 1.0, 0.2311], ["N", 0.1667, 0.1667, 0.2311], ["N", 0.3333, 0.5, 0.2311], ["N", 0.5, 0.8333, 0.2311], ["N", 0.5, 0.3333, 0.2311], ["N", 0.6667, 0.6667, 0.2311], ["N", 0.8333, 1.0, 0.2311], ["N", 0.6667, 0.1667, 0.2311], ["N", 0.8333, 0.5, 0.2311], ["N", 0.0, 0.8333, 0.2311], ["N", 1.0, 0.3333, 0.2311], ["H", 0.3333, 1.0, 0.2524], ["H", 0.1667, 0.1667, 0.2524], ["H", 0.3333, 0.5, 0.2524], ["H", 0.5, 0.8333, 0.2524], ["H", 0.6667, 0.6667, 0.2524], ["H", 0.6667, 0.1667, 0.2524], ["H", 0.8333, 0.5, 0.2524], ["H", 0.0, 0.8333, 0.2524], ["H", 1.0, 0.3333, 0.2524], ["N", 0.9552, 0.0182, 0.7875], ["N", 0.8764, 0.6848, 0.6257], ["Si", 0.3273, 0.1377, 0.9012], ["N", 0.9467, 0.3057, 0.7197], ["Si", 0.7553, 0.5521, 0.9373], ["La", 0.9663, 0.73, 0.7302], ["O", 0.6167, 0.0199, 0.8721], ["O", 0.3286, 0.3544, 0.6712], ["N", 0.1869, 0.4301, 0.8963], ["O", 0.0426, 0.8, 0.878], ["Si", 0.324, 0.4481, 0.6439], ["Si", 0.4676, 0.6662, 0.7741], ["Si", 0.3074, 0.7176, 0.7274], ["O", 0.6635, 0.789, 0.7713], ["O", 0.7196, 0.3872, 0.9449], ["Si", 0.449, 0.0211, 0.6446], ["O", 0.1866, 0.4707, 0.8261], ["Si", 0.0219, 0.5756, 0.9249], ["Si", 0.6579, 0.115, 0.7563], ["Si", 0.045, 0.3263, 0.8355], ["N", 0.1057, 0.9505, 0.7604], ["Si", 0.5327, 0.6233, 0.9369], ["O", 0.3532, 0.1972, 0.965], ["Si", 0.4727, 0.4098, 0.6905], ["Si", 0.7937, 0.8777, 0.7974], ["Si", 0.5583, 0.0558, 0.8994], ["O", 0.6381, 0.5152, 0.8057], ["Si", 0.9304, 0.426, 0.6927], ["N", 0.7328, 0.0354, 0.7367], ["O", 0.9905, 0.0738, 0.7258], ["O", 0.4341, 0.2842, 0.7749], ["N", 0.6989, 0.918, 0.8195], ["Si", 0.1036, 0.9321, 0.9433], ["Si", 0.291, 0.6352, 0.8312], ["O", 0.1312, 0.8312, 0.9625], ["O", 0.1909, 0.2384, 0.7563], ["O", 0.8105, 0.8135, 0.8817], ["O", 0.5682, 0.3491, 0.6787], ["Si", 0.4751, 0.4115, 0.7997], ["O", 0.4767, 0.1448, 0.8961], ["N", 0.163, 0.3564, 0.6278], ["O", 0.0172, 0.5447, 0.9582], ["O", 0.1154, 0.7508, 0.6548], ["Si", 0.2671, 0.8816, 0.8337], ["N", 0.8717, 0.7704, 0.8024], ["O", 0.9559, 0.161, 0.9077], ["Si", 0.7936, 0.5923, 0.792], ["Si", 0.9674, 0.6199, 0.6442], ["La", 0.3456, 0.0055, 0.77], ["O", 0.9883, 0.9678, 0.6303], ["O", 0.5736, 0.9891, 0.7801], ["O", 0.2388, 0.7919, 0.7453], ["O", 0.846, 0.2325, 0.9618], ["Si", 0.5419, 0.8996, 0.8098], ["Si", 0.8811, 0.132, 0.7152], ["N", 0.0107, 0.5147, 0.624], ["Si", 0.8958, 0.3797, 0.7889], ["O", 0.1815, 0.3059, 0.9606], ["Si", 0.7094, 0.3843, 0.6616], ["N", 0.8633, 0.5242, 0.6717], ["N", 0.4254, 0.7167, 0.8047], ["O", 0.5333, 0.12, 0.7409], ["La", 0.8153, 0.0204, 0.8634], ["N", 0.4679, 0.7502, 0.7425], ["O", 0.3485, 0.6624, 0.8633], ["O", 0.2017, 0.7152, 0.8269], ["O", 0.4094, 0.3584, 0.7216], ["O", 0.9548, 0.8705, 0.9253], ["Si", 0.3583, 0.3467, 0.7539], ["N", 0.9445, 0.2897, 0.8632], ["O", 0.936, 0.395, 0.9159], ["O", 0.6455, 0.5876, 0.9208], ["N", 0.611, 0.7922, 0.9537], ["O", 0.7894, 0.5919, 0.7586], ["O", 0.0574, 0.024, 0.9636], ["O", 0.4322, 0.9516, 0.8213], ["N", 0.4568, 0.1038, 0.6146], ["O", 0.5686, 0.5769, 0.6877], ["Si", 0.4896, 0.855, 0.9491], ["N", 0.388, 0.3442, 0.8282], ["O", 0.3426, 0.5961, 0.6542], ["Si", 0.7763, 0.1469, 0.6606], ["O", 0.2596, 0.1472, 0.8707], ["O", 0.3447, 0.7392, 0.9632], ["O", 0.2975, 0.9033, 0.8673], ["N", 0.2217, 0.9757, 0.9159], ["N", 0.313, 0.7748, 0.6927], ["O", 0.43, 0.6423, 0.9145], ["N", 0.4226, 0.4966, 0.7737], ["La", 0.1052, 0.0789, 0.675], ["O", 0.2277, 0.5442, 0.7314], ["Si", 0.0201, 0.3206, 0.8948], ["N", 0.3318, 0.0225, 0.6666], ["Si", 0.7936, 0.2947, 0.9367], ["O", 0.0346, 0.4623, 0.7697], ["O", 0.3329, 0.2697, 0.9174], ["O", 0.5671, 0.002, 0.9666], ["Si", 0.0564, 0.4601, 0.7365], ["N", 0.1831, 0.9473, 0.8148], ["O", 0.4024, 0.848, 0.6395], ["Si", 0.4059, 0.7544, 0.6659], ["O", 0.1011, 0.2073, 0.8374], ["O", 0.8649, 0.4983, 0.802], ["N", 0.0038, 0.5533, 0.7171], ["O", 0.6161, 0.0643, 0.6509], ["O", 0.7669, 0.2792, 0.6774], ["O", 0.1134, 0.8965, 0.6964], ["N", 0.8925, 0.6145, 0.9144], ["Si", 0.0299, 0.385, 0.638], ["Si", 0.6644, 0.7448, 0.6869], ["Si", 0.2547, 0.2332, 0.8447], ["Si", 0.1893, 0.834, 0.8933], ["Si", 0.3276, 0.3156, 0.95], ["O", 0.6893, 0.3659, 0.6287], ["O", 0.7123, 0.8143, 0.6239], ["O", 0.7637, 0.2623, 0.7711], ["Si", 0.0408, 0.9119, 0.7954], ["O", 0.9355, 0.2899, 0.8097], ["O", 0.8141, 0.7973, 0.671], ["O", 0.7914, 0.641, 0.9653], ["O", 0.6985, 0.1608, 0.9178], ["O", 0.475, 0.9105, 0.9179], ["Si", 0.2227, 0.8614, 0.6789], ["N", 0.8638, 0.0921, 0.6803], ["O", 0.04, 0.4102, 0.671], ["Si", 0.646, 0.8576, 0.7402], ["O", 0.7194, 0.8001, 0.7184], ["N", 0.4565, 0.4832, 0.9591], ["O", 0.8754, 0.2249, 0.6307], ["O", 0.5655, 0.8041, 0.6763], ["La", 0.8564, 0.0178, 0.9428], ["Si", 0.2871, 0.6001, 0.8956], ["Si", 0.9074, 0.7655, 0.8972], ["O", 0.4511, 0.469, 0.6244], ["Si", 0.0581, 0.0753, 0.7574], ["Si", 0.8449, 0.8116, 0.6372], ["N", 0.1768, 0.6777, 0.9061]]}, "structure_after_r2scan": {"lattice_angstrom": [[9.567, 5.524, 0.0], [-9.567, 5.524, 0.0], [0.0, 0.0, 47.733]], "sites_fractional": [["Ga", 0.9966, 0.4974, 0.5863], ["Ga", 0.1656, 0.8329, 0.5806], ["Ga", 0.0033, 0.9975, 0.5908], ["Ga", 0.169, 0.3311, 0.5888], ["Ga", 0.3354, 0.6677, 0.5828], ["Ga", 0.3479, 0.1515, 0.5905], ["Ga", 0.4969, 0.4936, 0.5879], ["Ga", 0.6716, 0.8288, 0.5881], ["Ga", 0.4936, 0.006, 0.5877], ["Ga", 0.6648, 0.3287, 0.5914], ["Ga", 0.8323, 0.6569, 0.588], ["Ga", 0.8359, 0.1685, 0.5892], ["N", 0.1675, 0.6654, 0.5735], ["N", 0.3276, 0.9904, 0.5691], ["N", 0.1748, 0.1622, 0.5781], ["N", 0.3324, 0.4997, 0.5736], ["N", 0.5047, 0.8373, 0.5765], ["N", 0.5004, 0.3281, 0.5754], ["N", 0.6649, 0.6593, 0.5742], ["N", 0.8386, 0.0024, 0.5762], ["N", 0.6712, 0.1667, 0.5755], ["N", 0.8289, 0.4928, 0.5736], ["N", 0.9973, 0.832, 0.5739], ["N", 0.0017, 0.3299, 0.5743], ["Ga", 0.166, 0.6657, 0.5319], ["Ga", 0.3336, 0.0007, 0.5305], ["Ga", 0.1686, 0.1652, 0.5352], ["Ga", 0.3333, 0.4985, 0.5328], ["Ga", 0.5023, 0.836, 0.5336], ["Ga", 0.5007, 0.3322, 0.5344], ["Ga", 0.6662, 0.6649, 0.5337], ["Ga", 0.835, 0.0017, 0.5344], ["Ga", 0.6685, 0.1685, 0.5343], ["Ga", 0.8312, 0.4985, 0.5335], ["Ga", 0.998, 0.8337, 0.5329], ["Ga", 0.9999, 0.332, 0.5337], ["N", 0.0, 0.5, 0.52], ["N", 0.1667, 0.8333, 0.52], ["N", 0.0, 0.0, 0.52], ["N", 0.1667, 0.3333, 0.52], ["N", 0.3333, 0.6667, 0.52], ["N", 0.3333, 0.1667, 0.52], ["N", 0.5, 0.5, 0.52], ["N", 0.6667, 0.8333, 0.52], ["N", 0.5, 0.0, 0.52], ["N", 0.6667, 0.3333, 0.52], ["N", 0.8333, 0.6667, 0.52], ["N", 0.8333, 0.1667, 0.52], ["Ga", 0.0, 0.5, 0.479], ["Ga", 0.1667, 0.8333, 0.479], ["Ga", 0.0, 0.0, 0.479], ["Ga", 0.1667, 0.3333, 0.479], ["Ga", 0.3333, 0.6667, 0.479], ["Ga", 0.3333, 0.1667, 0.479], ["Ga", 0.5, 0.5, 0.479], ["Ga", 0.6667, 0.8333, 0.479], ["Ga", 0.5, 0.0, 0.479], ["Ga", 0.6667, 0.3333, 0.479], ["Ga", 0.8333, 0.6667, 0.479], ["Ga", 0.8333, 0.1667, 0.479], ["N", 0.1667, 0.6667, 0.4656], ["N", 0.3333, 1.0, 0.4656], ["N", 0.1667, 0.1667, 0.4656], ["N", 0.3333, 0.5, 0.4656], ["N", 0.5, 0.8333, 0.4656], ["N", 0.5, 0.3333, 0.4656], ["N", 0.6667, 0.6667, 0.4656], ["N", 0.8333, 1.0, 0.4656], ["N", 0.6667, 0.1667, 0.4656], ["N", 0.8333, 0.5, 0.4656], ["N", 0.0, 0.8333, 0.4656], ["N", 1.0, 0.3333, 0.4656], ["Ga", 0.1667, 0.6667, 0.4246], ["Ga", 0.3333, 1.0, 0.4246], ["Ga", 0.1667, 0.1667, 0.4246], ["Ga", 0.3333, 0.5, 0.4246], ["Ga", 0.5, 0.8333, 0.4246], ["Ga", 0.5, 0.3333, 0.4246], ["Ga", 0.6667, 0.6667, 0.4246], ["Ga", 0.8333, 1.0, 0.4246], ["Ga", 0.6667, 0.1667, 0.4246], ["Ga", 0.8333, 0.5, 0.4246], ["Ga", 0.0, 0.8333, 0.4246], ["Ga", 1.0, 0.3333, 0.4246], ["N", 0.0, 0.5, 0.4112], ["N", 0.1667, 0.8333, 0.4112], ["N", 0.0, 0.0, 0.4112], ["N", 0.1667, 0.3333, 0.4112], ["N", 0.3333, 0.6667, 0.4112], ["N", 0.3333, 0.1667, 0.4112], ["N", 0.5, 0.5, 0.4112], ["N", 0.6667, 0.8333, 0.4112], ["N", 0.5, 0.0, 0.4112], ["N", 0.6667, 0.3333, 0.4112], ["N", 0.8333, 0.6667, 0.4112], ["N", 0.8333, 0.1667, 0.4112], ["Ga", 0.0, 0.5, 0.3702], ["Ga", 0.1667, 0.8333, 0.3702], ["Ga", 0.0, 0.0, 0.3702], ["Ga", 0.1667, 0.3333, 0.3702], ["Ga", 0.3333, 0.6667, 0.3702], ["Ga", 0.3333, 0.1667, 0.3702], ["Ga", 0.5, 0.5, 0.3702], ["Ga", 0.6667, 0.8333, 0.3702], ["Ga", 0.5, 0.0, 0.3702], ["Ga", 0.6667, 0.3333, 0.3702], ["Ga", 0.8333, 0.6667, 0.3702], ["Ga", 0.8333, 0.1667, 0.3702], ["N", 0.1667, 0.6667, 0.3568], ["N", 0.3333, 1.0, 0.3568], ["N", 0.1667, 0.1667, 0.3568], ["N", 0.3333, 0.5, 0.3568], ["N", 0.5, 0.8333, 0.3568], ["N", 0.5, 0.3333, 0.3568], ["N", 0.6667, 0.6667, 0.3568], ["N", 0.8333, 1.0, 0.3568], ["N", 0.6667, 0.1667, 0.3568], ["N", 0.8333, 0.5, 0.3568], ["N", 0.0, 0.8333, 0.3568], ["N", 1.0, 0.3333, 0.3568], ["H", 0.3333, 1.0, 0.3354], ["H", 0.1667, 0.1667, 0.3354], ["H", 0.3333, 0.5, 0.3354], ["H", 0.5, 0.8333, 0.3354], ["H", 0.6667, 0.6667, 0.3354], ["H", 0.6667, 0.1667, 0.3354], ["H", 0.8333, 0.5, 0.3354], ["H", 0.0, 0.8333, 0.3354], ["H", 1.0, 0.3333, 0.3354], ["Ga", 0.0052, 0.5084, 0.9965], ["Ga", 0.1642, 0.8328, 0.0002], ["Ga", 0.0106, 0.0054, 0.0021], ["Ga", 0.1687, 0.3347, 0.9985], ["Ga", 0.3324, 0.6742, 0.9995], ["Ga", 0.3342, 0.1695, 0.0019], ["Ga", 0.495, 0.5031, 0.9976], ["Ga", 0.6522, 0.8231, 0.9964], ["Ga", 0.5028, 0.0005, 0.0018], ["Ga", 0.6668, 0.3402, 0.0044], ["Ga", 0.8299, 0.6676, 0.0018], ["Ga", 0.8325, 0.1803, 0.9998], ["N", 0.1645, 0.6685, 0.0134], ["N", 0.334, 0.0006, 0.0132], ["N", 0.1694, 0.1718, 0.0156], ["N", 0.3301, 0.5049, 0.0129], ["N", 0.5011, 0.8337, 0.0151], ["N", 0.5023, 0.3412, 0.014], ["N", 0.6609, 0.6673, 0.0134], ["N", 0.8312, 0.0028, 0.0081], ["N", 0.6667, 0.1738, 0.0144], ["N", 0.8378, 0.5021, 0.0132], ["N", 0.9966, 0.8335, 0.0147], ["N", 0.004, 0.3408, 0.0121], ["Ga", 0.1666, 0.6664, 0.0539], ["Ga", 0.3331, 0.9995, 0.0542], ["Ga", 0.1672, 0.1683, 0.0552], ["Ga", 0.3327, 0.5009, 0.0534], ["Ga", 0.5001, 0.832, 0.0547], ["Ga", 0.4999, 0.3354, 0.0548], ["Ga", 0.6644, 0.6667, 0.0538], ["Ga", 0.8317, 0.9992, 0.0529], ["Ga", 0.6666, 0.167, 0.0551], ["Ga", 0.8358, 0.501, 0.0545], ["Ga", 0.9998, 0.8331, 0.0549], ["Ga", 0.0023, 0.3359, 0.0533], ["N", 0.0, 0.5, 0.0678], ["N", 0.1667, 0.8333, 0.0678], ["N", 0.0, 0.0, 0.0678], ["N", 0.1667, 0.3333, 0.0678], ["N", 0.3333, 0.6667, 0.0678], ["N", 0.3333, 0.1667, 0.0678], ["N", 0.5, 0.5, 0.0678], ["N", 0.6667, 0.8333, 0.0678], ["N", 0.5, 0.0, 0.0678], ["N", 0.6667, 0.3333, 0.0678], ["N", 0.8333, 0.6667, 0.0678], ["N", 0.8333, 0.1667, 0.0678], ["Ga", 0.0, 0.5, 0.1088], ["Ga", 0.1667, 0.8333, 0.1088], ["Ga", 0.0, 0.0, 0.1088], ["Ga", 0.1667, 0.3333, 0.1088], ["Ga", 0.3333, 0.6667, 0.1088], ["Ga", 0.3333, 0.1667, 0.1088], ["Ga", 0.5, 0.5, 0.1088], ["Ga", 0.6667, 0.8333, 0.1088], ["Ga", 0.5, 0.0, 0.1088], ["Ga", 0.6667, 0.3333, 0.1088], ["Ga", 0.8333, 0.6667, 0.1088], ["Ga", 0.8333, 0.1667, 0.1088], ["N", 0.1667, 0.6667, 0.1222], ["N", 0.3333, 1.0, 0.1222], ["N", 0.1667, 0.1667, 0.1222], ["N", 0.3333, 0.5, 0.1222], ["N", 0.5, 0.8333, 0.1222], ["N", 0.5, 0.3333, 0.1222], ["N", 0.6667, 0.6667, 0.1222], ["N", 0.8333, 1.0, 0.1222], ["N", 0.6667, 0.1667, 0.1222], ["N", 0.8333, 0.5, 0.1222], ["N", 0.0, 0.8333, 0.1222], ["N", 1.0, 0.3333, 0.1222], ["Ga", 0.1667, 0.6667, 0.1632], ["Ga", 0.3333, 1.0, 0.1632], ["Ga", 0.1667, 0.1667, 0.1632], ["Ga", 0.3333, 0.5, 0.1632], ["Ga", 0.5, 0.8333, 0.1632], ["Ga", 0.5, 0.3333, 0.1632], ["Ga", 0.6667, 0.6667, 0.1632], ["Ga", 0.8333, 1.0, 0.1632], ["Ga", 0.6667, 0.1667, 0.1632], ["Ga", 0.8333, 0.5, 0.1632], ["Ga", 0.0, 0.8333, 0.1632], ["Ga", 1.0, 0.3333, 0.1632], ["N", 0.0, 0.5, 0.1766], ["N", 0.1667, 0.8333, 0.1766], ["N", 0.0, 0.0, 0.1766], ["N", 0.1667, 0.3333, 0.1766], ["N", 0.3333, 0.6667, 0.1766], ["N", 0.3333, 0.1667, 0.1766], ["N", 0.5, 0.5, 0.1766], ["N", 0.6667, 0.8333, 0.1766], ["N", 0.5, 0.0, 0.1766], ["N", 0.6667, 0.3333, 0.1766], ["N", 0.8333, 0.6667, 0.1766], ["N", 0.8333, 0.1667, 0.1766], ["Ga", 0.0, 0.5, 0.2176], ["Ga", 0.1667, 0.8333, 0.2176], ["Ga", 0.0, 0.0, 0.2176], ["Ga", 0.1667, 0.3333, 0.2176], ["Ga", 0.3333, 0.6667, 0.2176], ["Ga", 0.3333, 0.1667, 0.2176], ["Ga", 0.5, 0.5, 0.2176], ["Ga", 0.6667, 0.8333, 0.2176], ["Ga", 0.5, 0.0, 0.2176], ["Ga", 0.6667, 0.3333, 0.2176], ["Ga", 0.8333, 0.6667, 0.2176], ["Ga", 0.8333, 0.1667, 0.2176], ["N", 0.1667, 0.6667, 0.2311], ["N", 0.3333, 1.0, 0.2311], ["N", 0.1667, 0.1667, 0.2311], ["N", 0.3333, 0.5, 0.2311], ["N", 0.5, 0.8333, 0.2311], ["N", 0.5, 0.3333, 0.2311], ["N", 0.6667, 0.6667, 0.2311], ["N", 0.8333, 1.0, 0.2311], ["N", 0.6667, 0.1667, 0.2311], ["N", 0.8333, 0.5, 0.2311], ["N", 0.0, 0.8333, 0.2311], ["N", 1.0, 0.3333, 0.2311], ["H", 0.3333, 1.0, 0.2524], ["H", 0.1667, 0.1667, 0.2524], ["H", 0.3333, 0.5, 0.2524], ["H", 0.5, 0.8333, 0.2524], ["H", 0.6667, 0.6667, 0.2524], ["H", 0.6667, 0.1667, 0.2524], ["H", 0.8333, 0.5, 0.2524], ["H", 0.0, 0.8333, 0.2524], ["H", 1.0, 0.3333, 0.2524], ["N", 0.9441, 0.0095, 0.788], ["N", 0.8697, 0.6772, 0.6266], ["Si", 0.3211, 0.1365, 0.9006], ["N", 0.9395, 0.2966, 0.7211], ["Si", 0.7509, 0.5482, 0.9374], ["La", 0.9817, 0.7191, 0.7382], ["O", 0.6142, 0.0229, 0.8722], ["O", 0.325, 0.3448, 0.6707], ["N", 0.1869, 0.4345, 0.9017], ["O", 0.0418, 0.7998, 0.8793], ["Si", 0.319, 0.4413, 0.6444], ["Si", 0.4601, 0.6562, 0.7764], ["Si", 0.3028, 0.7088, 0.7302], ["O", 0.6579, 0.7786, 0.7732], ["O", 0.7179, 0.3843, 0.9463], ["Si", 0.4362, 0.0066, 0.6468], ["O", 0.1903, 0.4681, 0.8261], ["Si", 0.0184, 0.5712, 0.925], ["Si", 0.6576, 0.1072, 0.7577], ["Si", 0.058, 0.3126, 0.834], ["N", 0.1127, 0.9536, 0.7651], ["Si", 0.5304, 0.623, 0.9368], ["O", 0.3502, 0.1985, 0.9649], ["Si", 0.4678, 0.4028, 0.6905], ["Si", 0.785, 0.8694, 0.7991], ["Si", 0.5541, 0.0573, 0.8995], ["O", 0.6289, 0.5087, 0.8083], ["Si", 0.924, 0.4153, 0.6934], ["N", 0.7315, 0.0251, 0.739], ["O", 0.9887, 0.066, 0.7273], ["O", 0.4458, 0.286, 0.7712], ["N", 0.691, 0.9112, 0.8207], ["Si", 0.1033, 0.9316, 0.9441], ["Si", 0.2812, 0.6338, 0.8318], ["O", 0.1263, 0.8277, 0.9634], ["O", 0.1897, 0.2328, 0.7577], ["O", 0.8104, 0.8175, 0.8836], ["O", 0.56, 0.3357, 0.6797], ["Si", 0.4707, 0.3899, 0.8003], ["O", 0.4731, 0.1463, 0.8965], ["N", 0.1594, 0.3536, 0.6279], ["O", 0.0132, 0.5391, 0.9584], ["O", 0.106, 0.7385, 0.6566], ["Si", 0.2653, 0.8865, 0.8362], ["N", 0.8696, 0.7669, 0.8056], ["O", 0.9528, 0.1617, 0.9092], ["Si", 0.788, 0.5832, 0.7964], ["Si", 0.9584, 0.6096, 0.6454], ["La", 0.3572, 0.0193, 0.7718], ["O", 0.9839, 0.961, 0.6307], ["O", 0.5672, 0.9834, 0.7814], ["O", 0.2397, 0.7878, 0.7485], ["O", 0.8443, 0.2298, 0.9618], ["Si", 0.5354, 0.8953, 0.8112], ["Si", 0.8761, 0.1222, 0.7166], ["N", 0.0027, 0.5056, 0.6247], ["Si", 0.889, 0.3725, 0.7915], ["O", 0.1774, 0.3041, 0.961], ["Si", 0.7006, 0.3703, 0.6623], ["N", 0.8542, 0.5091, 0.672], ["N", 0.4181, 0.7138, 0.8062], ["O", 0.5348, 0.1124, 0.7413], ["La", 0.8141, 0.0223, 0.8637], ["N", 0.4632, 0.7399, 0.7444], ["O", 0.3354, 0.6599, 0.8641], ["O", 0.1949, 0.7213, 0.8272], ["O", 0.4007, 0.359, 0.7213], ["O", 0.9534, 0.8654, 0.9267], ["Si", 0.3561, 0.3459, 0.7542], ["N", 0.9648, 0.2843, 0.8628], ["O", 0.9305, 0.3919, 0.9153], ["O", 0.6417, 0.5845, 0.921], ["N", 0.6077, 0.7902, 0.9543], ["O", 0.7908, 0.582, 0.7629], ["O", 0.0555, 0.0232, 0.9641], ["O", 0.4256, 0.9525, 0.8221], ["N", 0.4345, 0.0837, 0.6165], ["O", 0.5675, 0.569, 0.6873], ["Si", 0.4874, 0.8544, 0.9489], ["N", 0.3807, 0.2829, 0.8248], ["O", 0.3362, 0.5855, 0.6565], ["Si", 0.7673, 0.1344, 0.6619], ["O", 0.2468, 0.1293, 0.8708], ["O", 0.3431, 0.7404, 0.9637], ["O", 0.2981, 0.9012, 0.8693], ["N", 0.2216, 0.9766, 0.9172], ["N", 0.3054, 0.7615, 0.6953], ["O", 0.4333, 0.6504, 0.9144], ["N", 0.4151, 0.4864, 0.7763], ["La", 0.0987, 0.0575, 0.6782], ["O", 0.2208, 0.5355, 0.7351], ["Si", 0.0255, 0.3204, 0.8954], ["N", 0.3201, 0.0061, 0.6695], ["Si", 0.7925, 0.2925, 0.9367], ["O", 0.0164, 0.4674, 0.7701], ["O", 0.3268, 0.2682, 0.9171], ["O", 0.5656, 0.0006, 0.9667], ["Si", 0.0482, 0.4525, 0.7377], ["N", 0.1789, 0.9756, 0.8225], ["O", 0.3932, 0.8354, 0.6419], ["Si", 0.3984, 0.743, 0.6684], ["O", 0.1023, 0.1868, 0.833], ["O", 0.8536, 0.4838, 0.807], ["N", 0.0044, 0.5469, 0.7165], ["O", 0.6078, 0.056, 0.6511], ["O", 0.7585, 0.2664, 0.6783], ["O", 0.1017, 0.8756, 0.6996], ["N", 0.8883, 0.6107, 0.9149], ["Si", 0.023, 0.3758, 0.6386], ["Si", 0.661, 0.7374, 0.6881], ["Si", 0.2358, 0.1571, 0.8377], ["Si", 0.1878, 0.8346, 0.8951], ["Si", 0.3227, 0.3152, 0.9494], ["O", 0.6752, 0.3482, 0.6294], ["O", 0.7084, 0.8106, 0.6243], ["O", 0.7563, 0.2522, 0.7739], ["Si", 0.0346, 0.9163, 0.7986], ["O", 0.9433, 0.2851, 0.8092], ["O", 0.8098, 0.7933, 0.6716], ["O", 0.7837, 0.6358, 0.9656], ["O", 0.6938, 0.1591, 0.9182], ["O", 0.471, 0.9121, 0.9182], ["Si", 0.2116, 0.8432, 0.6816], ["N", 0.8544, 0.0806, 0.6819], ["O", 0.0314, 0.3964, 0.6716], ["Si", 0.6411, 0.8463, 0.7419], ["O", 0.7135, 0.7886, 0.7198], ["N", 0.4514, 0.483, 0.9589], ["O", 0.8689, 0.214, 0.6313], ["O", 0.5593, 0.7951, 0.6782], ["La", 0.8527, 0.0109, 0.9419], ["Si", 0.2835, 0.6023, 0.897], ["Si", 0.9055, 0.7638, 0.8982], ["O", 0.4476, 0.4682, 0.6246], ["Si", 0.0562, 0.0713, 0.7593], ["Si", 0.8397, 0.8061, 0.6378], ["N", 0.1742, 0.6789, 0.9075]]}, "definitions": "The barrier for holes is the channel's valence edge less the insulator's, and that for electrons is the insulator's conduction edge less the channel's. By our own rule, the glass's valence edge passes over one filled level for every 20 anions, which in oxides usually puts it 0.2 to 0.7 eV under the highest, and with nitrogen can put it further. Its conduction edge passes over up to as many empty levels that are spread over fewer than ten atoms.", "run_times": ["r²SCAN and HSE06 on the channel's crystal (4 atoms): 11 s on 16 vCPUs (Intel Xeon).", "melt, quench and vibrations of the glass with PET-MAD, 6 runs (116 atoms): 2,713 to 3,152 s each on 4 vCPUs (AMD EPYC).", "r²SCAN relaxation of the glass in the DFT code, 6 runs (116 atoms): 167 to 418 s each on 16 vCPUs (AMD EPYC, Intel Xeon).", "levels of the glass in the DFT code, once with HSE06 and twice with dielectric-dependent PBE0, 6 runs (116 atoms): 195 to 285 s each on 16 vCPUs (AMD EPYC).", "melt and quench of the insulator on the channel with PET-MAD, 10 runs (305 atoms): 1,014 to 4,996 s each on 16 vCPUs (AMD EPYC, Intel Xeon).", "r²SCAN relaxation of the stack in the DFT code, 10 runs (395 atoms): 495 to 1,679 s each on 16 vCPUs (AMD EPYC, Intel Xeon)."]}